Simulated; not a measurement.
{"property": "binding energies and charge levels of a defect pair", "host": "Hf₀.₅Zr₀.₅O₂ in hafnia's polar orthorhombic form, with Hf and Zr in alternate (001) planes", "formula": "HfZrO4", "space_group": "Pc", "defect": "Al on a site of Hf next to Al on a site of Hf", "symbol": "Al_Hf–Al_Hf", "method": "The defects' values and the gaps are calculated by DFT, and not measured. The main ones are the hybrid HSE06's, with PBE0's and r²SCAN's beside them where those were obtained. The program is the DFT code, a plane-wave PAW code, at 420 eV, with one mean-value k-point in each supercell. In every functional the cell is held at r²SCAN's lattice, and the host's sites and the distances between them are r²SCAN's. At each charge r²SCAN relaxed many starts in the small cell (sites, bonds made or broken, spins and random moves), and the best of those in the main cell. HSE06 then relaxed the best few at the charges that might be stable, with further starts where a carrier might settle on one atom. PBE0, whose gap is wider, relaxed HSE06's lowest states again. Charged cells have Kumagai and Oba's correction (Phys. Rev. B 89, 195205), by our own code, with the static permittivity. Band edges are the perfect crystal's in the same functional, a hybrid's from a coarse mesh plus r²SCAN's change to a fine one, and they aren't shifted to the measured gap. As a check of the size, r²SCAN's lowest structures were relaxed again in the large cell. There is no spin–orbit coupling, dispersion term or vibrational energy. Each run's spin is collinear and fixed. Open shells with no net spin were tried only on dangling bonds in a covalent crystal, or where some moments had turned over by themselves. Holes on separate anions were mostly tried only with parallel spins, so their net spin is undecided.", "known_error": "Against 60 measured levels of pairs, most of them in Si and none a deep one in an oxide, this method's HSE06 missed by 0.09 eV on average and by at most 0.42, so close levels or spins may be in the wrong order, and 14 of the 60 came out metastable or at or beyond a band's edge. Against 18 measured binding energies HSE06 missed by 0.21 eV on average and by at most 0.74, nearly always binding too strongly. Other functionals' values weren't checked against measurements. Levels in wide-gap oxides and nitrides are probably less sure, since they move with the share of exact exchange. The large cell moved about 95% of r²SCAN's levels and bindings by 0.09 eV or less, though it tends to move a layered host's further. Searching 61 defects again, with three times the random moves, found a lower state in HSE06 for 5 of them, by 0.2 to 0.5 eV, and at 7 of 183 stable charges.", "definitions": "The two parts are nearest neighbours of their kinds of site, and an interstitial lies beside its partner or on an atom beside it. A binding energy is the separate parts' energy less the pair's, so it's positive where they attract. At a fixed charge the parts share it in the cheapest way that their counted states allow, which may leave a hole (h⁺) or an electron (e⁻) to the crystal. At a given Fermi level each has its own stable charge, and electrons come and go at that level. A neutral defect is the lowest of its neutral state and its charged ones with their carriers given to the crystal, at the band's edge or self-trapped. Each charge has the lowest sites, shape and spin that were found for it, so a level may join states on unlike sites. Levels are thermodynamic. Stable charges, structures and unlabelled values are HSE06's. A level at or just beyond an edge is of a localised state, and may lie inside the real gap, above all where HSE06's is too narrow. Another functional's values are for the same charges, from its own valence band, and may lie outside its own gap. They're left out where no such state was obtained in it, or its lowest isn't counted. A state isn't counted if a carrier has over 30% of its weight spread on the far half of the atoms, so shallow, hydrogen-like levels are missing, and such a donor or acceptor shows as charged across the gap. Nor is one in which the host breaks down at an extreme charge, by joining its anions with more holes than the parts bring or by further atoms leaving their sites, though most that have a milder charge's shape do count, as do most pairs with v_O at +2. Such states weren't searched in full. A state's energy is its cell's less the perfect cell's, with its electrons exchanged at the valence band's top and no reservoir for its atoms. Its nearest atoms are in Å from its middle. An atom's moment is the spin in its share of the cell, which can be a neighbour's dangling bond's. A small v is a vacancy.", "notes_with_values_in_HSE06_unless_they_name_another_method": ["At charges of +5 and above the search is much less sure in this polar host. In HSE06, like defects in polar HfO₂ and Hf₀.₅Zr₀.₅O₂ differed there by up to 2 eV.", "Some of these results are doubtful; see the notes after them."], "band_gap_eV": {"HSE06": 5.58, "PBE0": 6.35, "r2SCAN": 4.47}, "binding_energies": {"at_fixed_charge": [{"reaction": "Al_Hf(0) + Al_Hf(0) → Al_Hf–Al_Hf(0)", "doubt": "Undecided, since in HSE06 it would move by -0.6 eV with the rearranged states that aren't counted.", "binding_eV": {"HSE06": 1.45, "PBE0": 1.45, "r2SCAN": 1.05, "r2SCAN_in_the_large_cell": 1.05}}, {"reaction": "Al_Hf(-1) + Al_Hf(-1) → Al_Hf–Al_Hf(-2)", "binding_eV": {"HSE06": 0.13, "PBE0": 0.13, "r2SCAN": 0.15, "r2SCAN_in_the_large_cell": 0.16}}], "by_fermi_level_in_HSE06": [{"fermi_level": "the host's own trapped hole's", "reaction": "Al_Hf(+1) + Al_Hf(+1) + 2 e⁻ → Al_Hf–Al_Hf(0)", "doubt": "Undecided, since in HSE06 it would move by -2.6 eV with the rearranged states that aren't counted.", "binding_eV": {"HSE06": 1.12}}, {"fermi_level": "mid-gap", "reaction": "Al_Hf(-1) + Al_Hf(-1) → Al_Hf–Al_Hf(-2)", "binding_eV": {"HSE06": 0.13}}, {"fermi_level": "the conduction band's bottom", "reaction": "Al_Hf(-1) + Al_Hf(-1) → Al_Hf–Al_Hf(-2)", "binding_eV": {"HSE06": 0.13}}], "between_neutral_defects_in_HSE06": {"binding_eV": {"HSE06": 1.45}, "with_their_carriers_in_the_crystal": []}}, "stable_charges_in_HSE06": [0, -2], "charge_transition_levels": [{"transition": "(0/-2)", "above_valence_band_eV": {"HSE06": 1.7, "PBE0": 2.08, "r2SCAN": 0.83, "r2SCAN_in_the_large_cell": 0.81}, "below_conduction_band_in_HSE06_eV": 3.89}], "levels_of_metastable_charges_between": [{"transition": "(0/-1)", "above_valence_band_eV": {"HSE06": 2.03, "r2SCAN": 1.02}, "below_conduction_band_in_HSE06_eV": 3.56}, {"transition": "(-1/-2)", "above_valence_band_eV": {"HSE06": 1.37, "r2SCAN": 0.64}, "below_conduction_band_in_HSE06_eV": 4.22}], "parts_alone": {"Al_Hf": {"stable_charges_in_HSE06": [1, 0, -1], "charge_transition_levels": [{"transition": "(+1/0)", "above_valence_band_eV": {"HSE06": 0.5, "PBE0": 0.89, "r2SCAN": -0.1}, "below_conduction_band_in_HSE06_eV": 5.08}, {"transition": "(0/-1)", "above_valence_band_eV": {"HSE06": 1.04, "PBE0": 1.42, "r2SCAN": 0.38, "r2SCAN_in_the_large_cell": 0.37}, "below_conduction_band_in_HSE06_eV": 4.54}]}}, "states": [{"method": "HSE06", "charge": 0, "stable_for_fermi_levels_eV": [0.0, 1.7], "net_spin_μB": 0, "structure": "One O lies between the sites, with 1 O at 1.46 Å, 1 Al at 1.86 Å and 1 Zr at 2.32 Å. One Al lies 0.47 Å from a 7-fold site of Hf, with 6 O at 1.82 to 2.29 Å. One Al lies on a 7-fold site of Hf, with 5 O at 1.84 to 2.35 Å. A 3-fold site of O is empty, 1.08 Å from the O, 2.45 Å from the Al and 2.29 Å from the Al.", "energy_eV": {"HSE06": 30376.799}, "of_which_Kumagai_Oba_correction_eV": 0, "nearest_atoms": ["O 0.94 -0.09 -0.52", "Al 1.03 -1.58 0.59", "Al -1.93 1.32 0.40", "O 2.40 -0.15 -0.57", "O -0.40 -2.35 1.41", "O -2.58 -0.17 -0.46", "O -3.11 2.31 1.41", "O 2.16 -2.70 1.55", "O -1.21 0.37 1.85", "O 1.41 -0.40 2.04", "O -0.86 2.25 -0.88", "O 1.83 -2.60 -0.91", "Zr 0.57 1.34 -2.32", "O -0.50 2.77 1.59", "O -3.52 2.48 -1.10", "O 1.44 -0.30 -3.14", "O 1.86 2.40 -1.02", "O -0.88 -2.45 -1.12", "O -1.17 0.32 -3.03"], "next_state_found": {"method": "HSE06", "higher_by_eV": {"HSE06": 0.1}, "net_spin_μB": 0, "structure": "One O lies between the sites, with 1 O at 1.47 Å, 1 Al at 1.90 Å and 1 Zr at 2.38 Å. One Al lies 0.45 Å from a 7-fold site of Hf, with 5 O at 1.84 to 1.94 Å. One Al lies 0.31 Å from a 7-fold site of Hf, with 6 O at 1.90 to 2.03 Å. A 3-fold site of O is empty, 1.11 Å from the O, 2.41 Å from the Al and 3.99 Å from the Al."}}, {"method": "HSE06", "charge": -1, "stable_for_fermi_levels_eV": null, "net_spin_μB": 1, "structure": "One Al lies 0.36 Å from a 7-fold site of Hf, with 6 O at 1.86 to 2.03 Å. One Al lies on a 7-fold site of Hf, with 5 O at 1.86 to 2.21 Å. Those two atoms are 4.01 Å apart. Its largest moments, in μB, are 0.73 on O and 0.23 on O.", "energy_eV": {"HSE06": 30378.827}, "of_which_Kumagai_Oba_correction_eV": 0.498}, {"method": "HSE06", "charge": -2, "stable_for_fermi_levels_eV": [1.7, 5.58], "net_spin_μB": 0, "structure": "One Al lies on a 7-fold site of Hf, with 6 O at 1.89 to 2.16 Å. One Al lies on a 7-fold site of Hf, with 6 O at 1.85 to 2.21 Å. Those two atoms are 3.71 Å apart.", "energy_eV": {"HSE06": 30380.193}, "of_which_Kumagai_Oba_correction_eV": 1.158, "nearest_atoms": ["Al 1.32 1.31 0.03", "Al -1.32 -1.31 -0.03", "O -0.88 -0.23 -1.47", "O 1.69 2.19 1.66", "O -0.93 -2.14 1.64", "O 0.29 2.68 -0.82", "O -2.35 -2.72 -0.80", "O 1.95 0.02 -1.32", "O 0.24 -2.26 -0.80", "O 2.87 2.22 -0.80", "O -0.08 0.23 0.97", "O -2.74 -0.24 0.95", "O 2.48 -0.13 1.14", "O -3.38 0.09 -1.58"], "next_state_found": {"method": "HSE06", "higher_by_eV": {"HSE06": 0.09}, "net_spin_μB": 0, "structure": "One Al lies on a 7-fold site of Hf, with 6 O at 1.89 to 2.08 Å. One Al lies 0.49 Å from a 7-fold site of Hf, with 5 O at 1.84 to 2.30 Å. Those two atoms are 3.37 Å apart."}}], "search": {"charges_tried": [-4, -3, -2, -1, 0, 1], "r2SCAN_relaxations_in_the_small_cell": 302, "r2SCAN_relaxations_in_the_main_cell": 35, "HSE06_relaxations": 27}, "host_crystal": {"lattice": "relaxed in r²SCAN", "primitive_cell_Å": ["0.0000 5.0513 0.0000", "-0.0078 0.0000 5.0786", "5.2656 0.0000 -0.0080"], "atoms_Å": ["Hf 0.1747 1.1744 0.0010", "Zr 5.1052 3.8692 2.5347", "Zr 2.4724 1.1821 2.5387", "Hf 2.8075 3.8769 -0.0031", "O 0.6838 2.1651 1.8207", "O 4.5383 2.8609 4.3656", "O 1.9054 2.1904 4.3696", "O 3.3166 2.8862 1.8166", "O 1.2180 4.8622 3.8199", "O 4.0558 0.1906 1.2611", "O 1.4230 4.8608 1.2651", "O 3.8508 0.1891 3.8159"], "static_permittivity_in_r2SCAN_xx_yy_zz": [20.5, 25.8, 24.5], "supercells": {"small": {"atoms": 96, "nearest_image_Å": 10.5}, "main": {"atoms": 144, "nearest_image_Å": 12.5, "matrix": [[-2, 1, -1], [1, -2, -1], [-1, -2, 1]], "k_point": [0.188, 0.187, -0.25]}, "large": {"atoms": 312, "nearest_image_Å": 16}}}, "notes_on_the_results": {"notes_with_values_in_HSE06_unless_they_name_another_method": ["Al_Hf–Al_Hf(0) has more of the host's atoms off their sites than at -2, so its further carriers may be held by the rearranged host as much as by the defect.", "Al_Hf–Al_Hf(+1) has a state in which atoms of the host have joined or left their sites to take the further holes, which isn't counted. It would lie under the less positive charges for a Fermi level below 0.87 eV.", "As the cell gives it, Al_Hf would also take the charge -5 within 0.5 eV of the conduction band. That isn't counted, as those electrons may be the host's own, and so may those of any level as near to that band.", "Al_Hf(+1) has a state in which atoms of the host have joined or left their sites to take the further holes, which isn't counted. It would lie under the less positive charges for a Fermi level below 1.34 eV. The state that is given lies 1.14 eV above it.", "Al_Hf(+2) has a state in which atoms of the host have joined or left their sites to take the further holes, which isn't counted. It would lie under the less positive charges for a Fermi level below 1.16 eV.", "In HSE06 the host traps a hole by itself, 0.34 eV from the band's edge, so a further one that a defect holds no more than 0.05 eV deeper isn't counted."]}, "run_times": ["search of many r²SCAN relaxations, four at a time, in the small cell, 7 runs (96 atoms): 1,124 to 2,686 s each on 16 vCPUs (AMD EPYC).", "r²SCAN relaxation, in the main cell, 36 runs: 66 to 393 s each on 8 vCPUs (AMD EPYC).", "HSE06 band edges, in the primitive cell (12 atoms): 27 s on 32 vCPUs (AMD EPYC).", "r²SCAN band edges, in the primitive cell, 2 runs (12 atoms): 9 to 48 s each on 32 vCPUs (AMD EPYC).", "HSE06 relaxation, in the main cell, 28 runs: 7 to 28 s each on one H100.", "r²SCAN relaxation, in the large cell: 78 s on 32 vCPUs (AMD EPYC).", "r²SCAN relaxation, in the large cell, 2 runs: 8 s each on one H100.", "PBE0 relaxation, in the main cell, 3 runs: 6 to 9 s each on one H100.", "PBE0 band edges, in the primitive cell (12 atoms): 24 s on 32 vCPUs (AMD EPYC)."]}